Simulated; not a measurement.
{"formula": "Rb4Ac3ScS8", "space_group": "R-3m", "property": "orbital make-up of the electronic states", "method": {"name": "r²SCAN+rVV10, with Löwdin's projections of the states", "program": "our DFT code", "known_error": "In our tests on 61 crystals, our DFT code and VASP agreed within 0.05 eV on a centre and 1 point on a share nine times in ten, but another choice of orbitals often changes a share by 10 to 60% of itself, and typically moves a centre by 0.1 eV, or by 0.3 for an early metal's d and 0.7 for a metal's p."}, "notes": ["Our DFT code projects the states on free atoms' orbitals, made orthogonal by Löwdin's method, and our own script averages over energy, so counts and shares are approximate.", "A shell's centre is the mean energy of the middle 80% of its filled states, over all its element's atoms, and its marks are the means around their 10% and 90% points. Its count includes its share of the bonds, so a formally empty shell has one too.", "Energies are from the valence-band top, and states are counted down to −12 eV, or −17 for Rb 4p, Sc 3d, Ac 6d and S 3p. A shell may have gaps between its marks, so its centre is a mean and needn't be a level. Weight in a distant band can pull a mark far out, and the centre too.", "The shares of the highest filled and the lowest empty state are means over any states that are degenerate with them. Those within 0.3 eV can differ, since a flatter band nearby can outweigh that state.", "The rest of the states lies in shells that aren't named, such as most elements' outer s, or in no orbital, as between the atoms. Most metals' empty p shells aren't projected on, so their neighbours' counts and shares take in part of that weight.", "The d shells of Sc and Ac are wide enough to take in part of the neighbours' states, so their weight in the filled states can be too high.", "The f shell of Ac is empty in the free atom, so its count is mixed in from other states, and its weight in the filled states depends much on the projection.", "These states are calculated without spin–orbit coupling, which would split Rb 4p.", "The remaining notes are on the crystal's structure and ground state.", "The gap in r²SCAN+rVV10 is typically 20 to 30% too narrow, by our tests."], "structure": {"cell": {"a": 8.584, "c": 22.894}, "sites": [["Rb", "3a", 0, 0, 0], ["Rb", "9e", 0.5, 0, 0], ["Sc", "3b", 0, 0, 0.5], ["Ac", "9d", 0.5, 0, 0.5], ["S", "6c", 0, 0, 0.2374], ["S", "18h", 0.1526, 0.8474, 0.5654]], "relaxed_in": "r²SCAN+rVV10", "starting_structure": "a calculated one from the Alexandria database"}, "values": {"filled_shells": {"Rb 4p": {"electrons_per_atom": 6.0, "centre_eV": -9.95, "lower_mark_eV": -10.8, "upper_mark_eV": -9.5}, "Sc 3d": {"electrons_per_atom": 1.5, "centre_eV": null, "lower_mark_eV": null, "upper_mark_eV": -0.7}, "Ac 6d": {"electrons_per_atom": 1.8, "centre_eV": null, "lower_mark_eV": null, "upper_mark_eV": -0.7}, "Ac 5f": {"electrons_per_atom": 0.5, "centre_eV": -2.04, "lower_mark_eV": -10.3, "upper_mark_eV": -0.2}, "S 3p": {"electrons_per_atom": 4.9, "centre_eV": -1.04, "lower_mark_eV": -2.1, "upper_mark_eV": -0.2}}, "shares_within_0.3_eV_of_the_valence_band_top_percent": {"S 3p": 89, "Ac 5f": 4, "Ac 6d": 2, "the rest": 4}, "shares_within_0.3_eV_of_the_conduction_band_bottom_percent": {"Sc 3d": 40, "Ac 6d": 37, "S 3p": 8, "Ac 5f": 1, "the rest": 14}, "shares_of_the_highest_filled_state_percent": {"S 3p": 91, "Ac 5f": 6, "the rest": 3}, "shares_of_the_lowest_empty_state_percent": {"Ac 6d": 44, "Sc 3d": 34, "S 3p": 8, "the rest": 14}}, "ground_state": {"method": "r²SCAN+rVV10", "program": "our DFT code", "energy_above_hull_meV_per_atom": 49, "magnetic_order": "none"}, "notes_on_the_results": {"notes": ["Part of Sc 3d lies far down, among the s bands, which pull its lower mark down to −6.7 eV, and can pull its centre too, which comes out at −1.43 eV, so neither is given as a value.", "Part of Ac 6d lies far down, among the s bands, which pull its lower mark down to −11.1 eV, and can pull its centre too, which comes out at −3.08 eV, so neither is given as a value.", "The highest energy at which Rb 4p holds most of the states is −9.18 eV, and the next band begins 6.40 eV above that."]}, "run_times": {"this_property": ["Our DFT code, r²SCAN+rVV10 single point with density of states (16 atoms, 4×4×4 k-mesh, 8×8×8 k-mesh for the density of states): 28 s on 16 vCPUs (AMD EPYC)."]}}